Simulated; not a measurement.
{"series": "3.53 guests per nm² at the asymmetric 35.4° boundary (1 -4 1)/(-11 -4 5) (Σ27) of RuAl (CsCl type)", "what_changes": "the guest", "about": "These values are gathered from the members' own records, and the series may have further members that aren't given here. A pair of members is compared in the methods that have both. The methods disagree on it if two put it in opposite orders, each by more than any stated margin, and it's otherwise too close to tell if one is within that margin. Signs are counted likewise. A percentage is null where the mean size is within the margin. Agreement between methods doesn't show that they're right.", "quantities": [{"quantity": "the added specific resistance at 300 K, in fΩ m²", "methods_and_checks": ["Plane-wave DFT, of one flat boundary in a small repeat, which r²SCAN relaxed from learned potentials' proposals. Clean, it has about 1.7 fΩ m² in r²SCAN. A resistance is from the Landauer transmission, and leaves out the perfect crystals' ballistic one. We found no usable measurement of what a known amount of an impurity adds to a boundary's resistance. On elemental metals' clean boundaries this method missed its lab check, as in earlier studies, since real polycrystals resisted up to several times as much. These energies haven't been compared with measurements."], "members": [{"member": "Al in place of Ru", "note": "The added resistance includes any change of the host's own form, which wasn't told apart from the guests' effect.", "r²SCAN": 0.114, "PBEsol": 0.118, "LAK": 0.131}, {"member": "Ru in place of Al", "note": "The added resistance includes any change of the host's own form, which wasn't told apart from the guests' effect. Moments lower the guest's cell of the bulk by 0.44 eV in r²SCAN (with up to 1.4 μB), 0.11 eV in PBEsol (with up to 1.2 μB) and 0.19 eV in RPBE (with up to 1.3 μB). Every method finds them, so they may well be real. The energy takes that state, unrelaxed, but the structure and the resistance are those of the higher state without spin.", "r²SCAN": 0.115, "PBEsol": 0.109, "LAK": 0.115}], "agreement": {"margin": 0.03, "all methods": {"on_each_member's_sign": {"agree": 2, "disagree": 0}, "on_each_pair's_order": {"agree": 0, "disagree": 0, "too_close_to_tell": 1}}, "PBEsol against r²SCAN": {"on_each_member's_sign": {"agree": 2, "disagree": 0}, "on_each_pair's_order": {"agree": 0, "disagree": 0, "too_close_to_tell": 1}, "mean_difference": -0.001, "mean_absolute_difference_as_percent_of_the_mean_size": 4.4, "mean_absolute_difference_in_changes_between_members_as_percent_of_their_mean_size": null}, "LAK against r²SCAN": {"on_each_member's_sign": {"agree": 2, "disagree": 0}, "on_each_pair's_order": {"agree": 0, "disagree": 0, "too_close_to_tell": 1}, "mean_difference": 0.0085, "mean_absolute_difference_as_percent_of_the_mean_size": 7.4, "mean_absolute_difference_in_changes_between_members_as_percent_of_their_mean_size": null}}}, {"quantity": "the segregation energy from the bulk, in eV for each guest, which favours the boundary if negative", "methods_and_checks": ["Plane-wave DFT, of one flat boundary in a small repeat, which r²SCAN relaxed from learned potentials' proposals. Clean, it has about 1.7 fΩ m² in r²SCAN. A resistance is from the Landauer transmission, and leaves out the perfect crystals' ballistic one. We found no usable measurement of what a known amount of an impurity adds to a boundary's resistance. On elemental metals' clean boundaries this method missed its lab check, as in earlier studies, since real polycrystals resisted up to several times as much. These energies haven't been compared with measurements."], "members": [{"member": "Al in place of Ru", "note": "The added resistance includes any change of the host's own form, which wasn't told apart from the guests' effect.", "r²SCAN": -0.97, "PBEsol": -1.03, "RPBE": -0.96}, {"member": "Ru in place of Al", "note": "The added resistance includes any change of the host's own form, which wasn't told apart from the guests' effect. Moments lower the guest's cell of the bulk by 0.44 eV in r²SCAN (with up to 1.4 μB), 0.11 eV in PBEsol (with up to 1.2 μB) and 0.19 eV in RPBE (with up to 1.3 μB). Every method finds them, so they may well be real. The energy takes that state, unrelaxed, but the structure and the resistance are those of the higher state without spin.", "r²SCAN": -0.52, "PBEsol": -0.83, "RPBE": -0.7}], "agreement": {"margin": 0.1, "all methods": {"on_each_member's_sign": {"agree": 2, "disagree": 0}, "on_each_pair's_order": {"agree": 1, "disagree": 0}}, "PBEsol against r²SCAN": {"on_each_member's_sign": {"agree": 2, "disagree": 0}, "on_each_pair's_order": {"agree": 1, "disagree": 0}, "mean_difference": -0.185, "mean_absolute_difference_as_percent_of_the_mean_size": 24.8, "mean_absolute_difference_in_changes_between_members_as_percent_of_their_mean_size": 55.6}, "RPBE against r²SCAN": {"on_each_member's_sign": {"agree": 2, "disagree": 0}, "on_each_pair's_order": {"agree": 1, "disagree": 0}, "mean_difference": -0.085, "mean_absolute_difference_as_percent_of_the_mean_size": 12.8, "mean_absolute_difference_in_changes_between_members_as_percent_of_their_mean_size": 42.2}}}]}